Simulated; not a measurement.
{"formula": "Ca5Ga2Sb6", "space_group": "Pbam", "property": "spin–orbit splittings at the band edges", "method": {"name": "r²SCAN with spin–orbit coupling", "program": "dft", "known_error": "In our tests on 11 semiconductors with no atom heavier than tellurium, r²SCAN's split-off energies were typically 5% under the measured ones (in Carrier and Wei, arXiv:cond-mat/0403409), while its gaps are usually too narrow, and its spin splittings have had only one test against measurement (Sakano et al., arXiv:1205.3005)."}, "notes": ["The bands, and so the gap, were made self-consistent with spin–orbit coupling, with no atom moved.", "The crystal has an inversion, which with time reversal keeps every level twofold, so no band's spins are split.", "Coordinates of k are in the reciprocal axes of the conventional cell.", "The remaining notes are on the crystal's structure and ground state.", "The ground state's band edges weren't searched for again with spin–orbit coupling, so its gap with that may be too wide. The ground state's two gaps alone don't show whether spin–orbit coupling has inverted the bands."], "caution": "The crystal's structure or ground state is in some doubt; see the notes after the results.", "structure": {"cell": {"a": 12.056, "b": 13.959, "c": 4.439}, "sites": [["Ca", "2a", 0, 0, 0], ["Ca", "4g", 0.0914, 0.2475, 0], ["Ca", "4g", 0.1726, 0.516, 0], ["Ga", "4h", 0.1704, 0.7113, 0.5], ["Sb", "4g", 0.1624, 0.8219, 0], ["Sb", "4h", 0.0242, 0.4002, 0.5], ["Sb", "4h", 0.1553, 0.0922, 0.5]], "relaxed_in": "r²SCAN+rVV10", "starting_structure": "a calculated one from the Materials Project"}, "values": {"r²SCAN_gap_without_the_coupling_eV": 0.13, "r²SCAN_gap_with_the_coupling_eV": 0.09, "valence_top_at": "near k = (0, 0.42, 0)", "conduction_bottom_at": "near k = (0, 0.42, 0)", "valence_spin_splitting_meV": 0, "valence_spin_splitting_coefficient_α_eV_Å": 0, "conduction_spin_splitting_meV": 0, "conduction_spin_splitting_coefficient_α_eV_Å": 0}, "measured": ["Measured: band gap 0.43 eV (orthorhombic).", "Measured: optical gap 0.43 eV (Ca5Ga2As6 type, optical absorption)."], "ground_state": {"method": "r²SCAN+rVV10", "program": "dft", "energy_above_hull_meV_per_atom": 0, "magnetic_order": "none"}, "notes_on_the_results": {"notes": ["Without the coupling, neither edge is a threefold level that lies clear of the other bands, so no split-off energy is given.", "The remaining notes are on the crystal's structure and ground state.", "In r²SCAN+rVV10, a gap as narrow as this crystal's is often half the real one, or less."]}, "run_times": {"this_property": ["r²SCAN single point (26 atoms, 12 k-points): 32 s on 4 vCPUs (AMD EPYC).", "r²SCAN single point (26 atoms, 81 k-points): 24 s on 16 vCPUs (AMD EPYC).", "r²SCAN single point with band energies, 4 runs (26 atoms, 40 k-points): from 21 s (bands at 7 k-points) to 43 s (bands at 71 k-points) on 16 vCPUs (AMD EPYC), summing to 1.8 min.", "r²SCAN+SOC single point with band energies (26 atoms, 20 k-points, with a search for the band edges over many further k-points): 2.0 min on 16 vCPUs (AMD EPYC).", "Together these used 70 vCPU-minutes."]}}